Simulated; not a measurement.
{"material": "Cd(0001) on YF₃(111) (β-YF₃ structure)", "family": "metal films on oxides and halides", "design": {"metal": "Cd(0001)", "substrate": "YF3(111)"}, "interface": "Cd(0001) on YF₃(111) (β-YF₃ structure)", "metal_structure": "hcp", "model": "A clean film on a clean face, at 0 K. It is strained to a common cell with at least six of its atoms to a layer, and never to a smaller one or a multiple of that, even where the two lattices match, so it usually meets the face at many different sites. The work of adhesion is the work to part them, or twice the metal's surface energy if that is less. The contact angle follows from it by the Young–Dupré equation.", "method": "r²SCAN+rVV10 with PAW at 450 eV, in the DFT code. The learned potential PET-MAD searched for the face's reconstruction and the film's placing, and DFT relaxed the lowest that it found, with the ceramic's lower half held and the film's outer layers rigid. There is no dipole correction. Each material's crystal and surface energy, and an insulator's band edges, were calculated once beforehand, and aren't among this design's timed runs.", "check_against_measurements": {"summary": "The work of adhesion was compared with published wetting, mostly read at second hand (Harding 1970, Ogino 1973, Li 1992, Gladkikh 2015, and others). Nearly all is of liquid drops, whose works were divided by 0.78, the median ratio of the liquids' measured tensions to the calculated surface energies. On 46 pairs, changes were 0.73 J/m² off, against 0.84 for predicting none, but changes of substrate alone were no better than predicting none, and Fe, Co and Ni on silica came out about 1 J/m² too low. So the least change is supported only for a change of metal. A single contact angle, fitted to all pairs, does better, at 0.60. Pairs that reacted in the laboratory were left out, though some are allowed here, such as Ti on MgO. The angle was not scored, and the height and the barrier are unchecked. Three pairs that were found later, on Y₂O₃ and BaTiO₃, were missed by 0.4 to 0.6 J/m², and leave those figures nearly as they are. Only 16 of the listed crystals were compared, so the rest are unchecked, as are films of Sb, Bi and compounds.", "properties": {"work of adhesion": {"bar": "missed, with an error in a change of 0.73 J/m² where at most 0.45 was allowed, and 73% of signs right where 80% were needed", "least_change_taken_as_resolved": "0.8 J/m²"}}, "failed": {"a work of adhesion's change between two substrates": "an error in a change of 0.68 J/m², against a bar of 0.45 and 0.60 for predicting no change"}}, "work_of_adhesion_J_per_m2": 0.37, "work_to_part_J_per_m2": 0.37, "work_to_part_before_sides_relax_J_per_m2": 0.42, "work_to_part_by_PET_MAD_J_per_m2": 0.22, "given_back_as_sides_relax_J_per_m2": {"film": 0.01, "ceramic": 0.04}, "contact_angle_degrees": 101, "metal_surface_energy_J_per_m2": 0.46, "ceramic_surface_energy_mean_of_both_faces_J_per_m2": 0.97, "first_layer_above_highest_ceramic_atom_angstrom": 2.37, "first_layer_to_nearest_ceramic_atom": {"Cd–F": {"least_angstrom": 2.5, "mean_angstrom": 3.15, "film_atoms": 15, "film_atoms_near_the_least": 5, "near_means_within_angstrom": 0.35}, "Cd–Y": {"least_angstrom": 3.57, "mean_angstrom": 4.12, "film_atoms": 15, "film_atoms_near_the_least": 2, "near_means_within_angstrom": 0.35}}, "in_the_top_angstrom_of_a_cell_of_the_bare_face": "4 F", "area_angstrom2": 119.0, "film_principal_strains": [0.0421, -0.0022], "angle_as_laid_between_film_shortest_in_plane_bond_and_face_shortest_repeat_degrees": 30.8, "k_mesh": [3, 2, 1], "electron_barrier_with_HSE06_edges_eV": 3.88, "ceramic_HSE06_gap_on_its_mesh_eV": 10.32, "barrier_range_over_the_middle_atoms_eV": 0.62, "barrier_definition": "The bulk's HSE06 conduction edge, lined up on the electrostatic potential at the slab's middle atoms, less the slab's r²SCAN+rVV10 Fermi level. The range is the span of those atoms' line-ups. That span is between single sites of a thin, relaxed slab, and isn't the mean's error. In 173 test designs the innermost atoms alone moved the mean by at most about 0.25 eV.", "bulk_HSE06_and_r2SCAN_edges_seconds_on_16_CPUs": 31, "crystals": ["YF₃ is indexed in Pnma, with a = 6.364 Å, b = 6.838 Å, c = 4.347 Å, as DFT relaxed it. It started from the Crystallography Open Database's entry 4124705, which PET-MAD relaxed first."], "structure_relaxed_by_PET_MAD": {"cell_angstrom": [[2.452, 7.723, 0.0], [-12.963, 7.723, 0.0], [0.0, 0.0, 31.343]], "elements": ["F", "F", "F", "F", "F", "F", "F", "F", "Y", "Y", "F", "F", "F", "F", "Y", "Y", "Y", "Y", "F", "F", "F", "F", "Y", "Y", "F", "F", "F", "F", "F", "F", "F", "F", "F", "F", "F", "F", "F", "F", "F", "F", "Y", "Y", "F", "F", "F", "F", "Y", "Y", "Y", "Y", "F", "F", "F", "F", "Y", "Y", "F", "F", "F", "F", "F", "F", "F", "F", "F", "F", "F", "F", "F", "F", "F", "F", "Y", "Y", "F", "F", "F", "F", "Y", "Y", "Y", "Y", "F", "F", "F", "F", "Y", "Y", "F", "F", "F", "F", "F", "F", "F", "F", "Cd", "Cd", "Cd", "Cd", "Cd", "Cd", "Cd", "Cd", "Cd", "Cd", "Cd", "Cd", "Cd", "Cd", "Cd", "Cd", "Cd", "Cd", "Cd", "Cd", "Cd", "Cd", "Cd", "Cd", "Cd", "Cd", "Cd", "Cd", "Cd", "Cd", "Cd", "Cd", "Cd", "Cd", "Cd", "Cd", "Cd", "Cd", "Cd", "Cd", "Cd", "Cd", "Cd", "Cd", "Cd", "Cd", "Cd", "Cd", "Cd", "Cd", "Cd", "Cd", "Cd", "Cd", "Cd", "Cd", "Cd", "Cd", "Cd", "Cd"], "positions_angstrom": [[-0.987, 6.795, 5.5], [-8.694, 6.795, 5.5], [-4.202, 9.052, 5.818], [-11.909, 9.052, 5.818], [-0.97, 3.662, 6.091], [-6.226, 11.386, 6.091], [-3.184, 5.338, 6.112], [-8.44, 13.062, 6.112], [-2.946, 7.451, 6.529], [-10.653, 7.451, 6.529], [-5.092, 3.462, 6.693], [-10.348, 11.185, 6.693], [-1.115, 8.984, 6.56], [-8.822, 8.984, 6.56], [0.453, 7.324, 7.004], [-7.254, 7.324, 7.004], [-2.931, 3.373, 7.166], [-8.186, 11.096, 7.166], [-1.232, 1.601, 7.388], [-6.487, 9.324, 7.388], [-5.026, 6.955, 7.369], [-10.282, 14.678, 7.369], [0.62, 2.959, 7.475], [-4.636, 10.682, 7.475], [0.86, 5.274, 7.773], [-6.847, 5.274, 7.773], [-1.487, 6.739, 8.098], [-9.194, 6.739, 8.098], [-3.244, 8.944, 8.188], [-10.951, 8.944, 8.188], [-1.248, 3.982, 8.595], [-6.503, 11.705, 8.595], [-3.598, 4.926, 8.676], [-8.853, 12.649, 8.676], [0.817, 7.484, 9.17], [-6.89, 7.484, 9.17], [-3.288, 2.166, 9.217], [-8.543, 9.89, 9.217], [-5.745, 3.548, 9.325], [-11.0, 11.272, 9.325], [-5.464, 5.787, 9.659], [-10.72, 13.51, 9.659], [0.08, 1.859, 9.786], [-5.176, 9.582, 9.786], [-3.614, 7.111, 9.885], [-11.321, 7.111, 9.885], [-1.919, 5.578, 10.058], [-7.174, 13.301, 10.058], [-2.994, 9.294, 10.38], [-10.698, 9.293, 10.381], [-1.275, 7.759, 10.638], [-8.983, 7.762, 10.638], [0.282, 5.292, 10.682], [-7.428, 5.296, 10.684], [-1.878, 1.423, 10.754], [-7.133, 9.146, 10.759], [-1.602, 3.609, 11.176], [-6.86, 11.334, 11.183], [-4.062, 4.965, 11.306], [-9.321, 12.687, 11.306], [1.934, 7.384, 11.324], [-5.78, 7.374, 11.329], [-1.299, 9.946, 11.822], [-9.008, 9.949, 11.83], [-3.672, 10.871, 11.927], [-11.381, 10.867, 11.941], [-1.634, 5.906, 12.336], [-9.351, 5.908, 12.34], [-3.422, 8.108, 12.406], [-11.117, 8.114, 12.416], [-0.548, 1.868, 12.721], [-5.805, 9.587, 12.718], [-0.285, 4.161, 13.024], [-5.542, 11.881, 13.037], [0.134, 7.86, 13.351], [-7.579, 7.874, 13.341], [1.582, 5.502, 13.131], [-6.125, 5.486, 13.156], [-4.417, 3.775, 13.318], [-9.672, 11.51, 13.323], [2.332, 7.53, 13.46], [-5.383, 7.522, 13.464], [-3.792, 5.905, 13.997], [-9.05, 13.63, 14.006], [-2.279, 3.656, 13.837], [-7.537, 11.383, 13.851], [-1.959, 7.416, 13.974], [-9.656, 7.407, 13.992], [-1.766, 9.549, 14.421], [-9.458, 9.564, 14.454], [-3.963, 11.149, 14.5], [-11.664, 11.229, 14.526], [-0.78, 5.702, 14.739], [-8.463, 5.717, 14.731], [-3.977, 8.175, 14.99], [-11.682, 8.177, 14.989], [-1.351, 11.614, 17.632], [-1.326, 8.547, 17.664], [1.21, 13.132, 17.328], [-3.942, 13.183, 17.596], [-3.87, 10.164, 16.98], [-1.384, 14.706, 17.627], [-6.54, 14.678, 17.689], [-6.481, 11.586, 17.503], [-3.941, 16.271, 17.63], [-9.142, 16.214, 17.527], [-9.094, 13.068, 17.584], [-6.562, 17.72, 17.241], [-11.722, 17.785, 17.616], [-11.678, 14.648, 17.67], [-9.176, 19.263, 17.123], [-2.302, 13.166, 20.37], [-2.263, 10.091, 20.316], [0.257, 14.72, 20.356], [-4.893, 14.725, 20.365], [-4.841, 11.608, 20.313], [-2.334, 16.283, 20.29], [-7.495, 16.284, 20.318], [-7.438, 13.145, 20.34], [-4.953, 17.808, 20.29], [-10.062, 17.833, 20.312], [-10.016, 14.705, 20.336], [-7.538, 19.332, 20.288], [0.305, 11.654, 20.324], [-12.603, 16.27, 20.365], [-10.12, 20.88, 20.276], [-1.381, 11.606, 23.058], [-1.334, 8.517, 23.058], [1.164, 13.151, 23.058], [-3.974, 13.151, 23.058], [-3.927, 10.062, 23.058], [-1.428, 14.696, 23.058], [-6.566, 14.696, 23.058], [-6.519, 11.606, 23.058], [-4.021, 16.24, 23.058], [-9.159, 16.24, 23.058], [-9.112, 13.151, 23.058], [-6.613, 17.785, 23.058], [-11.751, 17.785, 23.058], [-11.704, 14.696, 23.058], [-9.206, 19.33, 23.058], [-2.261, 13.151, 25.843], [-2.214, 10.062, 25.843], [0.284, 14.696, 25.843], [-4.854, 14.696, 25.843], [-4.807, 11.606, 25.843], [-2.308, 16.24, 25.843], [-7.446, 16.24, 25.843], [-7.399, 13.151, 25.843], [-4.901, 17.785, 25.843], [-10.039, 17.785, 25.843], [-9.992, 14.696, 25.843], [-7.493, 19.33, 25.843], [0.331, 11.606, 25.843], [-12.584, 16.24, 25.843], [-10.086, 20.874, 25.843]]}, "structure_relaxed_by_DFT": {"cell_angstrom": [[2.452, 7.723, 0.0], [-12.963, 7.723, 0.0], [0.0, 0.0, 31.343]], "elements": ["F", "F", "F", "F", "F", "F", "F", "F", "Y", "Y", "F", "F", "F", "F", "Y", "Y", "Y", "Y", "F", "F", "F", "F", "Y", "Y", "F", "F", "F", "F", "F", "F", "F", "F", "F", "F", "F", "F", "F", "F", "F", "F", "Y", "Y", "F", "F", "F", "F", "Y", "Y", "Y", "Y", "F", "F", "F", "F", "Y", "Y", "F", "F", "F", "F", "F", "F", "F", "F", "F", "F", "F", "F", "F", "F", "F", "F", "Y", "Y", "F", "F", "F", "F", "Y", "Y", "Y", "Y", "F", "F", "F", "F", "Y", "Y", "F", "F", "F", "F", "F", "F", "F", "F", "Cd", "Cd", "Cd", "Cd", "Cd", "Cd", "Cd", "Cd", "Cd", "Cd", "Cd", "Cd", "Cd", "Cd", "Cd", "Cd", "Cd", "Cd", "Cd", "Cd", "Cd", "Cd", "Cd", "Cd", "Cd", "Cd", "Cd", "Cd", "Cd", "Cd", "Cd", "Cd", "Cd", "Cd", "Cd", "Cd", "Cd", "Cd", "Cd", "Cd", "Cd", "Cd", "Cd", "Cd", "Cd", "Cd", "Cd", "Cd", "Cd", "Cd", "Cd", "Cd", "Cd", "Cd", "Cd", "Cd", "Cd", "Cd", "Cd", "Cd"], "positions_angstrom": [[-0.987, 6.795, 5.5], [-8.694, 6.795, 5.5], [-4.202, 9.052, 5.818], [-11.909, 9.052, 5.818], [-0.97, 3.662, 6.091], [-6.226, 11.386, 6.091], [-3.184, 5.338, 6.112], [-8.44, 13.062, 6.112], [-2.946, 7.451, 6.529], [-10.653, 7.451, 6.529], [-5.092, 3.462, 6.693], [-10.348, 11.185, 6.693], [-1.115, 8.984, 6.56], [-8.822, 8.984, 6.56], [0.453, 7.324, 7.004], [-7.254, 7.324, 7.004], [-2.931, 3.373, 7.166], [-8.186, 11.096, 7.166], [-1.232, 1.601, 7.388], [-6.487, 9.324, 7.388], [-5.026, 6.955, 7.369], [-10.282, 14.678, 7.369], [0.62, 2.959, 7.475], [-4.636, 10.682, 7.475], [0.86, 5.274, 7.773], [-6.847, 5.274, 7.773], [-1.487, 6.739, 8.098], [-9.194, 6.739, 8.098], [-3.244, 8.944, 8.188], [-10.951, 8.944, 8.188], [-1.248, 3.982, 8.595], [-6.503, 11.705, 8.595], [-3.598, 4.926, 8.676], [-8.853, 12.649, 8.676], [0.817, 7.484, 9.17], [-6.89, 7.484, 9.17], [-3.288, 2.166, 9.217], [-8.543, 9.89, 9.217], [-5.745, 3.548, 9.325], [-11.0, 11.272, 9.325], [-5.464, 5.787, 9.659], [-10.72, 13.51, 9.659], [0.08, 1.859, 9.786], [-5.176, 9.582, 9.786], [-3.614, 7.111, 9.885], [-11.321, 7.111, 9.885], [-1.919, 5.578, 10.058], [-7.174, 13.301, 10.058], [-2.992, 9.293, 10.387], [-10.7, 9.291, 10.391], [-1.283, 7.758, 10.593], [-8.99, 7.761, 10.588], [0.281, 5.301, 10.655], [-7.429, 5.303, 10.656], [-1.885, 1.384, 10.825], [-7.141, 9.111, 10.822], [-1.583, 3.591, 11.14], [-6.844, 11.318, 11.142], [-4.046, 4.952, 11.254], [-9.308, 12.676, 11.259], [1.986, 7.382, 11.31], [-5.73, 7.378, 11.31], [-1.305, 9.98, 11.77], [-9.014, 9.98, 11.779], [-3.656, 10.892, 11.879], [-11.364, 10.889, 11.895], [-1.656, 5.9, 12.273], [-9.372, 5.907, 12.277], [-3.41, 8.128, 12.354], [-11.106, 8.125, 12.364], [-0.508, 1.88, 12.709], [-5.768, 9.601, 12.703], [-0.251, 4.179, 12.966], [-5.504, 11.905, 12.968], [0.108, 7.916, 13.04], [-7.601, 7.922, 13.059], [1.619, 5.518, 13.066], [-6.079, 5.506, 13.067], [-4.399, 3.801, 13.3], [-9.651, 11.531, 13.304], [2.324, 7.547, 13.486], [-5.389, 7.544, 13.482], [-3.771, 5.939, 13.932], [-9.029, 13.66, 13.95], [-2.249, 3.695, 13.765], [-7.502, 11.427, 13.775], [-1.93, 7.433, 13.93], [-9.627, 7.425, 13.954], [-1.697, 9.559, 14.306], [-9.39, 9.573, 14.337], [-3.935, 11.174, 14.406], [-11.639, 11.221, 14.431], [-0.655, 5.76, 14.583], [-8.321, 5.771, 14.56], [-3.898, 8.239, 14.87], [-11.598, 8.255, 14.863], [-1.38, 11.573, 17.352], [-1.334, 8.496, 17.395], [1.183, 13.085, 17.198], [-3.965, 13.143, 17.23], [-3.899, 10.087, 16.943], [-1.404, 14.648, 17.359], [-6.575, 14.679, 17.437], [-6.483, 11.571, 17.244], [-4.0, 16.215, 17.244], [-9.153, 16.241, 17.346], [-9.092, 13.104, 17.244], [-6.585, 17.764, 17.164], [-11.75, 17.754, 17.225], [-11.688, 14.647, 17.254], [-9.186, 19.28, 17.006], [-2.304, 13.187, 20.045], [-2.255, 10.105, 20.047], [0.252, 14.737, 20.103], [-4.886, 14.743, 20.03], [-4.834, 11.638, 20.028], [-2.34, 16.291, 19.976], [-7.484, 16.308, 20.072], [-7.436, 13.172, 20.059], [-4.937, 17.831, 19.991], [-10.068, 17.845, 20.024], [-10.021, 14.728, 20.018], [-7.535, 19.379, 20.032], [0.306, 11.651, 20.05], [-12.603, 16.28, 20.021], [-10.12, 20.913, 19.964], [-1.372, 11.603, 22.7], [-1.325, 8.513, 22.7], [1.174, 13.147, 22.7], [-3.964, 13.147, 22.7], [-3.917, 10.058, 22.7], [-1.419, 14.692, 22.7], [-6.557, 14.692, 22.7], [-6.51, 11.603, 22.7], [-4.011, 16.236, 22.7], [-9.149, 16.236, 22.7], [-9.102, 13.147, 22.7], [-6.604, 17.781, 22.7], [-11.742, 17.781, 22.7], [-11.695, 14.692, 22.7], [-9.196, 19.326, 22.7], [-2.252, 13.147, 25.485], [-2.205, 10.058, 25.485], [0.294, 14.692, 25.485], [-4.844, 14.692, 25.485], [-4.797, 11.603, 25.485], [-2.298, 16.236, 25.485], [-7.437, 16.236, 25.485], [-7.39, 13.147, 25.485], [-4.891, 17.781, 25.485], [-10.029, 17.781, 25.485], [-9.982, 14.692, 25.485], [-7.484, 19.326, 25.485], [0.341, 11.603, 25.485], [-12.575, 16.236, 25.485], [-10.076, 20.87, 25.485]]}, "run_times": ["search of a film's placings with PET-MAD (156 atoms): 104 s on 16 vCPUs (AMD EPYC).", "r²SCAN+rVV10 relaxation of a slab, 5 runs (60 to 156 atoms): 119 to 929 s each on 16 vCPUs (AMD EPYC, Intel Xeon).", "r²SCAN+rVV10 levels of a slab (156 atoms): 119 s on 16 vCPUs (AMD EPYC)."]}